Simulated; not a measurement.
{"property": "core-level binding energies and their shifts (XPS)", "surface": "bare MgO(100)", "species": "EtOH (ethanol), adsorbed whole. Its O is bonded to 1 Mg of the surface. It donates 1 hydrogen bond.", "structure_from": "r²SCAN+rVV10 in our DFT code relaxed it, after a search with a learned potential. It's the lowest structure found in which the adsorbate stays whole, and its reactions, which may lead lower, weren't searched for. In that functional it lies at -0.79 eV from the clean slab and the free adsorbate.", "series": ["Core levels after adsorption of water and the alcohols, ROH, on bare MgO(100), changing the group R", "Core levels after adsorption of ethyl compounds, EtX, on bare MgO(100), changing the head group X", "Core levels after adsorption of EtOH on bare oxides, changing the oxide"], "slab": "The slab was cut from the bulk crystal, with 3 planes, of which the lowest is held. Its back is bare and relaxed. Here its cell has 48 Mg, 49 O, 2 C and 6 H in all, on 1.41 nm², which makes 0.71 of the added species per nm².", "definition": "A binding energy is the energy that takes one electron out of that atom's core shell, with the other electrons relaxed and the nuclei held, as in the main line of an X-ray photoelectron spectrum (XPS). It counts from the clean face's vacuum level, with the substrate's own lines held where they are on the clean face, as spectra are aligned in practice. A measured spectrum counts from the sample's Fermi level, and so lies several eV lower, so it's the distances between the lines here, the substrate's included, that compare with one. A shift is this line less the other, so that a positive one is a higher binding energy. Its initial-state part is the change in the depth of the shell's Kohn–Sham level without a hole, and its final-state part is the rest, which is negative where the hole is better screened. Satellites, multiplets and vibrations are left out.", "method": "Plane-wave PAW DFT in VASP 6.6.1, in r²SCAN, HSE06 and PBEsol, all on that one structure, with a cutoff of 450 eV, real-space projectors, Gaussian smearing of 0.05 eV, the Γ point, and the Coulomb kernel cut off across the vacuum. The PAW files are Mg_GW, O, C and H. Each energy is the difference of two self-consistent total energies, with and without the hole (ΔSCF). The hole is spherical and has no spin, and the rest of the core is frozen. The runs have no spin. The electron leaves the slab. Our own classical correction turns the thin slab, with a hole in every cell, into a thick solid with one hole. It treats the hole as a charge in a layered dielectric (after Komsa and Pasquarello, Phys. Rev. Lett. 110, 095505, 2013), whose permittivity is the slab's own answer to a field in r²SCAN. With a hole the bands' fillings are held, with few or no empty bands, so VASP's warnings of too few bands and of their order are expected. The energy is minimised until a step gains under 3 meV, or for at most 16 steps (twice, if those still gain over 30), in PBEsol from the ground state's orbitals, and then in each other functional from the last one's. That aims at the state which grows out of the ground state, though where the hole pulls an empty level down, electrons can drift into it. Charges are Bader's, from critic2, and count the hole's own. They're only a rough guide to a shift, since a hole makes its atom's basin swell, and the border between two atoms of one element moves easily. So a species' gain of Bader electrons overstates what the hole draws from the slab, most of all where its atom is bonded to the surface. A bond here is a distance within about 0.4 Å of the sum of two covalent radii.", "scale": "The calculation gives only differences, so each functional is made to match one measured line of each element, which no shift depends on: O 1s at 539.9 eV in H2O gas (as given by Ozaki et al., 2016); C 1s at 290.84 eV in CH4 gas (as given by Wang and Chong, 2025); Mg 2p3/2 at 49.5 eV from the Fermi level in magnesium (as given by the X-Ray Data Booklet), with HSE06 made to match r²SCAN on MgCp2 gas instead. ", "known_errors": "Our lab check was on OH, water and small molecules on oxides, half of them on TiO₂. r²SCAN missed 14 measured shifts between two lines of one element in one sample by 0.30 eV on average, or 11% of their mean size (HSE06 by 0.31 eV and PBEsol by 0.29 eV), and by 1.1 at most, and had the right sign in 14 of the 14 of 0.2 eV or more. It missed 4 distances between lines of unlike elements by 0.34 eV on average, or 0.16% (HSE06 by 0.26 eV and PBEsol by 0.53 eV), and by 0.5 at most. That met our own marks. The scale of Mg is set in a metallic crystal, and carries over to other materials less well. On such scales r²SCAN's binding energies of gases were off from measurements by -0.1 to +0.1 eV for Sn, -1.2 to -0.3 eV for Ti, -1.1 to -0.3 eV for Cr, +0.3 to +0.4 eV for Fe and +0.2 to +0.9 eV for Co (at most 0.3%), and no other element was tested. A distance between such a line and another element's has that error too, and shifts between like compounds should be surer. On the molecules by which we chose the PAW files, r²SCAN's shifts differed on average from those of all-electron PySCF, whose whole core relaxes, by 0.03 eV for O (2%; 8 molecules; 0.05 eV in the final-state part alone), 0.05 eV for C (1%; 10 molecules; 0.03 eV in the final-state part alone) and 0.29 eV for Mg (12%; 4 molecules; 0.07 eV in the final-state part alone). In tests on a few insulators and semiconductors, a line moved by 0.03 eV on average and 0.16 at most with the holes twice as far apart, at the same coverage (21 holes, in PBEsol); by 0.03 eV on average and 0.10 at most with a thicker slab (9 holes, in PBEsol); by 0.01 eV on average and 0.08 at most with a finer k-mesh (15 holes, in PBEsol); by 0.03 eV on average and 0.13 at most with a cutoff of 600 eV and exact projectors (9 holes, in r²SCAN). Between our thin slabs of one compound, the distance of the substrate's own lines from each other varies by up to about 0.4 eV (0.7 in SrTiO₃). No shift of a surface species from a free molecule was checked against measurements, and such a one also has the error of the face's vacuum level. The lines are for this coverage, and include the field of the species in the other cells. In three PBEsol tests outside metals, a quarter of the coverage moved a line by 0.14 to 0.37 eV, or 14 to 27% of the species' change to the vacuum level. A line also depends on its structure: bonds 0.02 Å shorter moved one molecule's Hf 4f by 0.22 eV.", "substrate": {"about": "Its own lines are of a hole on one atom near the clean slab's middle, which is only 2 Å under its outermost atoms, moved by their initial-state shifts to the mean of that element's atoms there.", "binding_energy_eV": {"Mg 2p3/2": {"r²SCAN": 53.14, "HSE06": 53.14, "PBEsol": 53.01}, "O 1s": {"r²SCAN": 533.87, "HSE06": 533.69, "PBEsol": 534.04}}, "electronic_permittivity_in_the_slab's_middle_in_r²SCAN": 3.2, "change_of_the_vacuum_level_from_the_clean_face's_in_r²SCAN_eV": -0.11}, "lines": [{"line": "O 1s", "atom": "O1", "which_is": "O in EtOH, bonded to H and C, and to Mg of the surface", "atoms_like_it_with_itself": 1, "bond_lengths_ang": {"H": [0.99], "C": [1.43], "surface Mg": [2.18]}, "hydrogen_bonds": ["donated to O, 1.76 Å from the H"], "height_over_the_clean_face's_outermost_heavy_atom_ang": 2.1, "binding_energy_eV": {"r²SCAN": 537.32, "HSE06": 537.3, "PBEsol": 537.35}, "shifts": [{"from": "the substrate's own line", "eV": {"r²SCAN": 3.45, "HSE06": 3.6, "PBEsol": 3.31}, "initial-state_part_in_r²SCAN_eV": 2.53, "final-state_part_in_r²SCAN_eV": 0.92}, {"from": "free EtOH's O bonded to H and C", "eV": {"r²SCAN": -1.44, "HSE06": -1.47, "PBEsol": -1.48}, "initial-state_part_in_r²SCAN_eV": 0.14, "final-state_part_in_r²SCAN_eV": -1.58}], "in_r²SCAN": {"bader_charge_without_and_with_the_hole_e": [-1.26, -0.76], "species'_gain_of_bader_electrons_with_the_hole": 0.16, "correction_for_the_hole's_images_already_included_eV": 2.19}}, {"line": "C 1s", "atom": "C2", "which_is": "C in EtOH, bonded to 2 H, O and C", "atoms_like_it_with_itself": 1, "bond_lengths_ang": {"H": [1.1, 1.1], "O": [1.43], "C": [1.51]}, "height_over_the_clean_face's_outermost_heavy_atom_ang": 3.1, "binding_energy_eV": {"r²SCAN": 291.34, "HSE06": 291.39, "PBEsol": 291.29}, "shifts": [{"from": "free EtOH's C bonded to 2 H, O and C", "eV": {"r²SCAN": -1.0, "HSE06": -0.99, "PBEsol": -1.06}, "initial-state_part_in_r²SCAN_eV": 0.13, "final-state_part_in_r²SCAN_eV": -1.13}], "in_r²SCAN": {"bader_charge_without_and_with_the_hole_e": [0.49, -0.56], "species'_gain_of_bader_electrons_with_the_hole": 0.12, "correction_for_the_hole's_images_already_included_eV": 2.31}}, {"line": "C 1s", "atom": "C3", "which_is": "C in EtOH, bonded to 3 H and C", "atoms_like_it_with_itself": 1, "bond_lengths_ang": {"H": [1.09, 1.09, 1.09], "C": [1.51]}, "height_over_the_clean_face's_outermost_heavy_atom_ang": 3.5, "binding_energy_eV": {"r²SCAN": 289.95, "HSE06": 289.97, "PBEsol": 289.92}, "shifts": [{"from": "free EtOH's C bonded to 3 H and C", "eV": {"r²SCAN": -0.79, "HSE06": -0.78, "PBEsol": -0.85}, "initial-state_part_in_r²SCAN_eV": 0.19, "final-state_part_in_r²SCAN_eV": -0.98}], "in_r²SCAN": {"bader_charge_without_and_with_the_hole_e": [0.07, -1.08], "species'_gain_of_bader_electrons_with_the_hole": 0.09, "correction_for_the_hole's_images_already_included_eV": 2.39}}, {"line": "Mg 2p3/2", "atom": "Mg4", "which_is": "surface Mg bonded to 5 O, and to O of the species", "atoms_like_it_with_itself": 1, "bond_lengths_ang": {"O": [2.07, 2.11, 2.12, 2.17, 2.19], "species O": [2.18]}, "height_over_the_clean_face's_outermost_heavy_atom_ang": 0.1, "binding_energy_eV": {"r²SCAN": 53.69, "HSE06": 53.75, "PBEsol": 53.55}, "shifts": [{"from": "the substrate's own line", "eV": {"r²SCAN": 0.55, "HSE06": 0.6, "PBEsol": 0.55}, "initial-state_part_in_r²SCAN_eV": 0.33, "final-state_part_in_r²SCAN_eV": 0.22}], "in_r²SCAN": {"bader_charge_without_and_with_the_hole_e": [1.68, 2.29], "correction_for_the_hole's_images_already_included_eV": 1.93}}], "agreement_of_the_functionals": {"shifts_whose_sign_they_agree_on": 5, "shifts_whose_sign_they_disagree_on": 0, "their_mean_span": "0.11 eV, or 7% of the shifts' mean size"}, "clean_face's_top_atoms'_binding_energies_in_r²SCAN_eV": ["O bonded to 5 Mg, 0.0 Å deep: 533.71", "Mg bonded to 5 O, 0.0 Å deep: 53.87"], "structure": {"about": "In Å, with z along the outward normal. The atoms with lines are numbered, and the rest of the species and the slab's nearest atoms follow.", "cell_ang": [[11.866, 0.0, 0.0], [0.0, 11.866, 0.0], [0.0, 0.0, 19.0]], "atoms": ["O1 0.00 0.00 0.00", "C2 -0.88 -0.68 0.90", "C3 -1.90 0.32 1.39", "Mg4 -0.48 0.43 -2.09", "H -2.46 0.74 0.55", "H -1.42 1.14 1.92", "H -2.61 -0.16 2.07", "H -0.30 -1.08 1.74", "H -1.38 -1.50 0.38", "H 0.57 -0.65 -0.49", "O 1.07 -1.13 -2.10", "O -1.95 1.88 -2.15", "O 1.05 1.88 -2.18", "O -1.94 -1.11 -2.16", "O -0.44 0.38 -4.25", "Mg -0.46 -2.60 -2.21", "Mg 2.54 0.40 -2.20", "Mg -0.44 3.35 -2.19", "Mg -3.42 0.38 -2.20", "Mg -1.92 1.87 -4.27", "Mg 1.03 1.86 -4.27", "Mg -1.92 -1.09 -4.27", "Mg 1.03 -1.09 -4.26", "Mg 2.54 -2.60 -2.20", "Mg -3.41 -2.58 -2.20"]}, "run_times": ["the ground state of a slab in VASP, in PBEsol and then r²SCAN and then HSE06, with its answer to a field (105 atoms): 930 s on 16 vCPUs (AMD EPYC).", "a core hole of a slab in VASP, in PBEsol and then r²SCAN and then HSE06, 4 runs (105 atoms): 283 to 418 s each on 16 vCPUs (AMD EPYC, Intel Xeon)."]}